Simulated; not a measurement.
{"material": "amorphous Zn₀.₆Hf₀.₄O₁.₄ on Si", "family": "amorphous insulators on silicon, germanium and other cubic channels", "design": {"channel": "Si", "host": "Zn", "guest": "Hf", "share": 0.4, "nitrogen": 0}, "what": "one cell of amorphous Zn₀.₆Hf₀.₄O₁.₄", "formula": "Hf20Zn30O70", "method": "Quenched from the melt with the learned potential PET-MAD, which also gave the vibrations, and relaxed with its cell in r²SCAN (our DFT code). The gap with vibrations is from one snapshot, so its difference from the gap at rest is noisy. A gap is at Γ. It passes over one filled level for every 20 anions, and up to as many empty ones that are spread over fewer than ten atoms. The optical permittivity is from r²SCAN in VASP.", "check_against_measurements": {"summary": "This method failed its check, against internal photoemission from one group on 12 channels and photoemission from seven groups on silicon. Between channels, a change in the insulator's conduction edge over the channel's valence edge was 0.68 eV off (root mean square), where 0.5 was allowed and predicting no change gives 0.70. A change of insulator was 0.69 eV off for electrons, against 0.64, and 0.87 for holes, against 0.92. Without silica, both were about twice as far off as predicting no change. Against internal photoemission, the conduction edges of insulators other than silica lay 0.5 eV too low on silicon, on average, and 0.5 eV too high on germanium. Barriers for holes were 0.7 eV too high on average, and Al₂O₃'s and HfO₂'s on silicon 0.9 to 2.3 eV too high. Nine of the alloy channels weren't compared, SiGe among them. The channel's gap, which the barrier for electrons subtracts, is unchecked, as are the density, the permittivity and the bonds.", "properties": {}}, "caveats": ["By our own rule, a cell is partly crystallised if its cations' strongest Bragg peak is over half a perfect crystal's. Glassy ones have 0.15 to 0.4 of it, and some lie between.", "The hybrid's gaps of these glasses can miss those of real films by about 2 eV either way. Silica's is 9.9 eV against a measured 8.9 (Afanas'ev and Stesmans, 2000)."], "quench_ps": 14.7, "partly_crystallised": false, "density_g_cm3": 7.371, "optical_permittivity_zz": 3.973, "gap_ev": {"r2scan": 2.959, "hse06": 4.147, "dielectric_dependent_pbe0": 4.901, "dielectric_dependent_pbe0_with_vibrations": 4.704}, "cations": {"Hf": {"anions_around": 6.3, "median_bond_angstrom": 2.106}, "Zn": {"anions_around": 4.1, "median_bond_angstrom": 1.997}}, "largest_force_left_ev_angstrom": 0.017, "structure_from_learned_potential": {"lattice_angstrom": [[11.446, 0.0, 0.0], [0.0, 11.446, 0.0], [0.0, 0.0, 11.446]], "sites_fractional": [["Zn", 0.9399, 0.3545, 0.7643], ["Hf", 0.0349, 0.2281, 0.0127], ["Zn", 0.1453, 0.2919, 0.3086], ["Hf", 0.3098, 0.6192, 0.0751], ["Zn", 0.8433, 0.9724, 0.4291], ["O", 0.558, 0.0586, 0.4242], ["O", 0.5317, 0.0187, 0.7008], ["O", 0.1034, 0.9871, 0.6081], ["O", 0.9388, 0.567, 0.1709], ["Zn", 0.4413, 0.9435, 0.8214], ["O", 0.483, 0.6829, 0.0947], ["Zn", 0.9542, 0.3988, 0.223], ["O", 0.7171, 0.6846, 0.4185], ["O", 0.3862, 0.028, 0.0727], ["Zn", 0.6404, 0.5246, 0.7472], ["Hf", 0.0892, 0.8189, 0.5413], ["O", 0.1952, 0.7281, 0.6618], ["Hf", 0.4532, 0.8603, 0.1142], ["O", 0.7942, 0.9094, 0.9547], ["Zn", 0.6366, 0.7869, 0.8787], ["O", 0.9355, 0.9798, 0.791], ["O", 0.1321, 0.6894, 0.1094], ["O", 0.5235, 0.2397, 0.6165], ["O", 0.9113, 0.1031, 0.0461], ["O", 0.6567, 0.1993, 0.1731], ["O", 0.2041, 0.9113, 0.4255], ["Zn", 0.238, 0.3211, 0.5975], ["O", 0.7139, 0.8883, 0.5226], ["Zn", 0.3782, 0.2318, 0.406], ["O", 0.6539, 0.6255, 0.8808], ["O", 0.4256, 0.4526, 0.2041], ["O", 0.4604, 0.2637, 0.0969], ["Zn", 0.7407, 0.3358, 0.9419], ["O", 0.9686, 0.7375, 0.6882], ["O", 0.4224, 0.8553, 0.5148], ["O", 0.1062, 0.2589, 0.4884], ["O", 0.1253, 0.0422, 0.1037], ["O", 0.8845, 0.2562, 0.8864], ["Hf", 0.5759, 0.358, 0.201], ["Zn", 0.5733, 0.8813, 0.4309], ["O", 0.4982, 0.8045, 0.2946], ["Zn", 0.6601, 0.0697, 0.2817], ["Zn", 0.5567, 0.5605, 0.9948], ["Hf", 0.5409, 0.1176, 0.051], ["Zn", 0.1, 0.0111, 0.7776], ["Zn", 0.4409, 0.7065, 0.623], ["Hf", 0.0151, 0.4476, 0.4933], ["Hf", 0.2778, 0.1755, 0.8636], ["Zn", 0.6903, 0.9605, 0.6714], ["O", 0.7841, 0.137, 0.46], ["O", 0.7546, 0.811, 0.7406], ["O", 0.293, 0.3154, 0.7585], ["O", 0.1443, 0.4863, 0.6113], ["Hf", 0.8081, 0.7354, 0.5741], ["O", 0.0251, 0.2292, 0.2015], ["O", 0.5389, 0.9001, 0.9517], ["Zn", 0.0737, 0.5974, 0.7315], ["Hf", 0.1628, 0.0771, 0.4683], ["O", 0.3995, 0.4964, 0.964], ["O", 0.3091, 0.7938, 0.9995], ["O", 0.4117, 0.7776, 0.7701], ["O", 0.8778, 0.3847, 0.3781], ["Hf", 0.8287, 0.0791, 0.8862], ["Hf", 0.1568, 0.8679, 0.0828], ["O", 0.6728, 0.1539, 0.9385], ["Hf", 0.9715, 0.0466, 0.208], ["Zn", 0.4284, 0.018, 0.567], ["O", 0.9317, 0.8348, 0.4775], ["O", 0.6503, 0.3919, 0.5092], ["O", 0.7413, 0.7264, 0.1513], ["O", 0.9335, 0.6879, 0.966], ["Zn", 0.3296, 0.3709, 0.0736], ["O", 0.9779, 0.3884, 0.0465], ["Zn", 0.9152, 0.7355, 0.1405], ["O", 0.003, 0.0709, 0.382], ["Zn", 0.1261, 0.6099, 0.269], ["Hf", 0.2465, 0.7773, 0.8281], ["O", 0.0078, 0.4869, 0.8365], ["Zn", 0.7392, 0.8937, 0.1147], ["Zn", 0.3744, 0.5077, 0.3504], ["O", 0.7416, 0.1125, 0.7286], ["O", 0.1954, 0.4804, 0.0846], ["Zn", 0.7697, 0.5528, 0.1364], ["O", 0.0976, 0.8568, 0.9042], ["Hf", 0.047, 0.5477, 0.001], ["Hf", 0.5889, 0.1934, 0.7726], ["O", 0.8084, 0.9856, 0.2539], ["Hf", 0.3239, 0.7848, 0.3679], ["O", 0.5917, 0.972, 0.1551], ["Hf", 0.7539, 0.5128, 0.444], ["O", 0.6432, 0.3591, 0.8017], ["O", 0.3913, 0.6365, 0.4707], ["O", 0.0032, 0.872, 0.1755], ["O", 0.313, 0.137, 0.5415], ["Zn", 0.368, 0.4625, 0.8056], ["O", 0.7261, 0.5851, 0.6175], ["O", 0.3462, 0.3896, 0.4777], ["Zn", 0.2474, 0.593, 0.5415], ["O", 0.197, 0.621, 0.8864], ["O", 0.4655, 0.5335, 0.6885], ["O", 0.2913, 0.8667, 0.2083], ["O", 0.5296, 0.2781, 0.3529], ["Zn", 0.6246, 0.6879, 0.2729], ["O", 0.6679, 0.5038, 0.2808], ["O", 0.6731, 0.4355, 0.059], ["Hf", 0.6304, 0.2158, 0.4816], ["O", 0.0986, 0.1678, 0.8518], ["O", 0.2753, 0.9996, 0.8147], ["Hf", 0.9094, 0.8122, 0.8453], ["O", 0.2267, 0.239, 0.022], ["O", 0.4551, 0.1604, 0.8841], ["O", 0.9176, 0.5874, 0.4982], ["Zn", 0.2727, 0.1163, 0.1521], ["O", 0.1573, 0.6963, 0.4255], ["Zn", 0.4903, 0.4151, 0.5721], ["Zn", 0.9223, 0.2236, 0.4779], ["O", 0.2538, 0.1637, 0.3109], ["O", 0.9222, 0.3457, 0.6043], ["O", 0.1052, 0.4528, 0.3345], ["O", 0.3009, 0.6377, 0.2563]]}, "structure_after_r2scan": {"lattice_angstrom": [[11.61, 0.234, -0.096], [0.234, 11.286, 0.006], [-0.096, 0.006, 11.442]], "sites_fractional": [["Zn", 0.9737, 0.3262, 0.767], ["Hf", 0.0336, 0.2188, 0.0135], ["Zn", 0.1501, 0.2935, 0.3048], ["Hf", 0.3216, 0.6078, 0.0903], ["Zn", 0.8368, 0.9708, 0.4288], ["O", 0.5459, 0.0695, 0.4222], ["O", 0.5313, 0.0194, 0.709], ["O", 0.0989, 0.9971, 0.606], ["O", 0.9348, 0.5653, 0.1645], ["Zn", 0.4424, 0.9441, 0.8277], ["O", 0.492, 0.6783, 0.1043], ["Zn", 0.9516, 0.3966, 0.2266], ["O", 0.7184, 0.6871, 0.4139], ["O", 0.3848, 0.0255, 0.0694], ["Zn", 0.6358, 0.5294, 0.7454], ["Hf", 0.089, 0.8261, 0.539], ["O", 0.207, 0.7478, 0.6514], ["Hf", 0.4528, 0.8583, 0.1164], ["O", 0.7931, 0.9058, 0.9533], ["Zn", 0.6562, 0.7926, 0.8896], ["O", 0.939, 0.9856, 0.7979], ["O", 0.137, 0.6804, 0.1083], ["O", 0.5173, 0.2428, 0.6192], ["O", 0.9086, 0.0997, 0.049], ["O", 0.6543, 0.1988, 0.1708], ["O", 0.204, 0.9153, 0.4252], ["Zn", 0.2476, 0.3205, 0.593], ["O", 0.7088, 0.8915, 0.5217], ["Zn", 0.389, 0.2171, 0.4022], ["O", 0.6583, 0.6272, 0.8819], ["O", 0.4224, 0.4629, 0.1967], ["O", 0.4555, 0.2596, 0.1055], ["Zn", 0.7438, 0.3442, 0.9368], ["O", 0.9786, 0.7332, 0.6888], ["O", 0.4251, 0.8564, 0.5165], ["O", 0.1157, 0.2672, 0.4822], ["O", 0.121, 0.0387, 0.0984], ["O", 0.8814, 0.2533, 0.8891], ["Hf", 0.5735, 0.3607, 0.1981], ["Zn", 0.569, 0.887, 0.4304], ["O", 0.4935, 0.8068, 0.2977], ["Zn", 0.6588, 0.074, 0.2859], ["Zn", 0.5554, 0.5624, 0.985], ["Hf", 0.5378, 0.113, 0.0522], ["Zn", 0.0988, 0.0183, 0.7755], ["Zn", 0.4422, 0.7073, 0.6246], ["Hf", 0.0164, 0.4406, 0.495], ["Hf", 0.2747, 0.181, 0.8573], ["Zn", 0.6885, 0.9615, 0.673], ["O", 0.7757, 0.1358, 0.456], ["O", 0.7655, 0.8124, 0.7392], ["O", 0.2898, 0.3243, 0.7573], ["O", 0.1434, 0.4924, 0.6064], ["Hf", 0.8078, 0.7344, 0.5721], ["O", 0.0283, 0.2241, 0.203], ["O", 0.5416, 0.9001, 0.9591], ["Zn", 0.0759, 0.588, 0.7371], ["Hf", 0.1625, 0.0842, 0.47], ["O", 0.4046, 0.4952, 0.9651], ["O", 0.3113, 0.7797, 0.0006], ["O", 0.416, 0.7816, 0.7727], ["O", 0.8762, 0.3806, 0.3802], ["Hf", 0.8221, 0.0803, 0.889], ["Hf", 0.1571, 0.8591, 0.0791], ["O", 0.6657, 0.1481, 0.9404], ["Hf", 0.9709, 0.0439, 0.2104], ["Zn", 0.4248, 0.0158, 0.5791], ["O", 0.9281, 0.8358, 0.4814], ["O", 0.6479, 0.395, 0.5161], ["O", 0.7422, 0.7282, 0.1494], ["O", 0.943, 0.6894, 0.9635], ["Zn", 0.3297, 0.3611, 0.0614], ["O", 0.9795, 0.3822, 0.0515], ["Zn", 0.913, 0.7367, 0.1377], ["O", 0.9998, 0.078, 0.3858], ["Zn", 0.1254, 0.6145, 0.2734], ["Hf", 0.254, 0.7759, 0.8225], ["O", 0.0185, 0.4729, 0.8424], ["Zn", 0.7387, 0.8984, 0.1162], ["Zn", 0.3761, 0.5012, 0.3536], ["O", 0.7351, 0.1158, 0.729], ["O", 0.2024, 0.4746, 0.0724], ["Zn", 0.7669, 0.5527, 0.1345], ["O", 0.1046, 0.8533, 0.9003], ["Hf", 0.0463, 0.5377, 0.0056], ["Hf", 0.5822, 0.1983, 0.7777], ["O", 0.8105, 0.9883, 0.2526], ["Hf", 0.3249, 0.7878, 0.37], ["O", 0.5893, 0.9699, 0.1637], ["Hf", 0.7498, 0.5118, 0.4459], ["O", 0.6383, 0.3622, 0.8036], ["O", 0.3871, 0.6357, 0.4742], ["O", 0.0072, 0.8671, 0.1754], ["O", 0.3111, 0.1374, 0.5455], ["Zn", 0.3429, 0.4865, 0.8062], ["O", 0.7162, 0.5923, 0.6155], ["O", 0.3501, 0.3834, 0.4737], ["Zn", 0.2436, 0.6012, 0.5429], ["O", 0.2136, 0.6091, 0.8498], ["O", 0.46, 0.5374, 0.6937], ["O", 0.2897, 0.8655, 0.2057], ["O", 0.5327, 0.2893, 0.3536], ["Zn", 0.6222, 0.6874, 0.2675], ["O", 0.6659, 0.5032, 0.2808], ["O", 0.6734, 0.4345, 0.0595], ["Hf", 0.6263, 0.2202, 0.4878], ["O", 0.0931, 0.1854, 0.8382], ["O", 0.2729, 0.0045, 0.8119], ["Hf", 0.92, 0.8131, 0.8406], ["O", 0.2223, 0.2306, 0.0179], ["O", 0.4488, 0.1657, 0.8866], ["O", 0.9091, 0.5809, 0.5044], ["Zn", 0.2674, 0.1069, 0.1519], ["O", 0.1511, 0.7011, 0.4228], ["Zn", 0.4845, 0.4193, 0.5773], ["Zn", 0.914, 0.2201, 0.4725], ["O", 0.2589, 0.1607, 0.3098], ["O", 0.9353, 0.3322, 0.6055], ["O", 0.0968, 0.4551, 0.3305], ["O", 0.2992, 0.6367, 0.2657]]}, "run_times": ["r²SCAN and HSE06 on the channel's crystal in our DFT code (8 atoms): 26 s on 16 vCPUs (Intel Xeon).", "melt, quench and vibrations of the glass with PET-MAD, 6 runs (120 atoms): 1,424 to 3,411 s each on 4 vCPUs (AMD EPYC, Intel Xeon).", "r²SCAN relaxation of the glass in our DFT code, 6 runs (120 atoms): 256 to 557 s each on 16 vCPUs (AMD EPYC, Intel Xeon).", "levels of the glass in our DFT code, once with HSE06 and twice with dielectric-dependent PBE0, 6 runs (120 atoms): 662 to 1,218 s each on 16 vCPUs (AMD EPYC, Intel Xeon).", "melt and quench of the insulator on the channel with PET-MAD, 10 runs (236 atoms): 957 to 4,387 s each on 16 vCPUs (AMD EPYC, Intel Xeon).", "r²SCAN relaxation of the stack in our DFT code, 10 runs (236 atoms): 171 to 645 s each on 16 vCPUs (AMD EPYC, Intel Xeon)."]}